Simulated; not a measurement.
{"formula": "C26H34N2O4", "space_group": "P-1", "property": "relaxed structure and formation energy", "method": {"name": "r²SCAN+rVV10", "program": "dft", "known_error": "On molecular and organic crystals with hydrogen in our tests, none with a Hubbard U, it put 14 formation energies 0.1 eV per atom below their measured enthalpies, and made volumes 5% too small, on average. Its competing phases and elements may have used any of our builds. Put on one zero, their energies agreed within 0.13 meV per atom in nine of ten, but about one magnetic run in fifty ended in another state."}, "notes": ["The hull is built from a list of measured and predicted phases of these elements, in the same method. Most of those were relaxed by a learned potential and then loosely by DFT, which in a few left the potential's cell as it was.", "The formation energy leaves out zero-point energy, which matters with so much hydrogen.", "The cohesive energy is relative to free atoms, and not to free molecules.", "An organic compound can lie far above the hull and still keep, since its bonds change only over high barriers.", "The groups are judged by their atoms' distances, and leave out bonds to metals.", "A label such as C1 counts that element's sites, in the structure's order.", "The formation energy is relative to graphite, H₂ molecules, O₂ molecules and N₂ molecules.", "Our list of phases has no other structure of this formula, so none was compared.", "In a crystal of molecules, the gap in r²SCAN+rVV10 was typically 35 to 45% narrower than by G₀W₀ in our tests."], "structure": {"cell": {"a": 6.727, "b": 9.079, "c": 9.97, "alpha": 110.03, "beta": 106.65, "gamma": 93.18}, "sites": [["C", "2i", 0.0092, 0.2476, 0.3908], ["C", "2i", 0.0638, 0.4495, 0.1939], ["C", "2i", 0.1065, 0.996, 0.3966], ["C", "2i", 0.1223, 0.5071, 0.7769], ["C", "2i", 0.1621, 0.9036, 0.4989], ["C", "2i", 0.1668, 0.6798, 0.6333], ["C", "2i", 0.1977, 0.3637, 0.2533], ["C", "2i", 0.2036, 0.2935, 0.3641], ["C", "2i", 0.2185, 0.5642, 0.6954], ["C", "2i", 0.2886, 0.9535, 0.0722], ["C", "2i", 0.353, 0.826, 0.1346], ["C", "2i", 0.3901, 0.3497, 0.8177], ["C", "2i", 0.4516, 0.2351, 0.8957], ["H", "2i", 0.0066, 0.0833, 0.7126], ["H", "2i", 0.1077, 0.4953, 0.117], ["H", "2i", 0.1486, 0.9944, 0.0966], ["H", "2i", 0.2107, 0.7953, 0.4368], ["H", "2i", 0.2488, 0.0343, 0.3785], ["H", "2i", 0.2219, 0.7263, 0.0873], ["H", "2i", 0.2528, 0.9077, 0.9497], ["H", "2i", 0.2978, 0.9716, 0.6001], ["H", "2i", 0.2906, 0.7132, 0.5942], ["H", "2i", 0.3375, 0.3511, 0.2195], ["H", "2i", 0.3222, 0.1352, 0.8539], ["H", "2i", 0.36, 0.5202, 0.6806], ["H", "2i", 0.3598, 0.292, 0.6958], ["H", "2i", 0.3843, 0.8725, 0.2568], ["H", "2i", 0.4145, 0.0568, 0.1219], ["H", "2i", 0.4818, 0.2929, 1.0173], ["H", "2i", 0.4817, 0.5485, 0.1372], ["O", "2i", 0.2037, 0.4054, 0.8432], ["O", "2i", 0.3761, 0.2653, 0.4307], ["N", "2i", 0.0177, 0.1374, 0.4597]], "relaxed_in": "r²SCAN+rVV10", "before_relaxation": {"source": "a measured one from the Crystallography Open Database", "space_group": "P-1", "cell": {"a": 6.819, "b": 9.204, "c": 10.178, "alpha": 108.65, "beta": 106.23, "gamma": 92.71}, "sites": [["C", "2i", 0.007, 0.2477, 0.393], ["C", "2i", 0.0578, 0.4454, 0.1949], ["C", "2i", 0.0993, 0.9961, 0.3949], ["C", "2i", 0.127, 0.5104, 0.7742], ["C", "2i", 0.1547, 0.9001, 0.4921], ["C", "2i", 0.1672, 0.6826, 0.632], ["C", "2i", 0.1913, 0.3614, 0.253], ["C", "2i", 0.1989, 0.2929, 0.3649], ["C", "2i", 0.2206, 0.5666, 0.6942], ["C", "2i", 0.2864, 0.9447, 0.0674], ["C", "2i", 0.3546, 0.8221, 0.1338], ["C", "2i", 0.3897, 0.3508, 0.8144], ["C", "2i", 0.4514, 0.2386, 0.8937], ["H", "2i", 0.0078, 0.0671, 0.6973], ["H", "2i", 0.0916, 0.4796, 0.1241], ["H", "2i", 0.1617, 0.9784, 0.0899], ["H", "2i", 0.1989, 0.8035, 0.4393], ["H", "2i", 0.223, 0.0247, 0.3704], ["H", "2i", 0.2407, 0.7339, 0.0936], ["H", "2i", 0.2567, 0.901, 0.9613], ["H", "2i", 0.2716, 0.9589, 0.5801], ["H", "2i", 0.2729, 0.7196, 0.6015], ["H", "2i", 0.3018, 0.3435, 0.2129], ["H", "2i", 0.3378, 0.151, 0.8588], ["H", "2i", 0.3381, 0.5216, 0.6779], ["H", "2i", 0.3637, 0.2979, 0.7085], ["H", "2i", 0.3797, 0.8665, 0.2404], ["H", "2i", 0.3968, 0.0338, 0.1081], ["H", "2i", 0.4779, 0.2916, 0.9997], ["H", "2i", 0.4969, 0.5614, 0.1504], ["O", "2i", 0.2058, 0.4077, 0.8402], ["O", "2i", 0.3684, 0.266, 0.4295], ["N", "2i", 0.022, 0.1387, 0.4642]]}}, "values": {"formation_energy_eV_per_atom": -0.147, "energy_above_hull_meV_per_atom": 191, "cohesive_energy_eV_per_atom": 4.71, "band_gap_eV": 2.28, "gap_is_direct": false, "least_direct_gap_eV": 2.31, "density_g_per_cm3": 1.35, "volume_Å3_per_atom": 8.18, "magnetic_order": "none", "covalent_groups_of_non_metals_per_formula_unit": {"C26H34N2O4": 1}, "dimensions_of_bonding": 0, "is_polar": false, "nearest_neighbours_Å": {"C–H": 1.08, "C–O": 1.25, "C–C": 1.36, "C–N": 1.39}, "neighbours": {"C1": "2 C at 1.39 and 1.47 Å and 1 N at 1.39 Å", "C2, C6, C7 and C9": "1 H at 1.08 to 1.09 Å and 2 C at 1.36 to 1.45 Å (C–C–C 129 to 133°)", "C3 and C5": "2 H at 1.08 to 1.10 Å (107 to 109° apart), 1 N at 1.45 to 1.46 Å and 1 C at 1.51 Å (N–C–C 111 to 113°)", "C4 and C8": "1 O at 1.25 to 1.36 Å and 2 C at 1.38 to 1.47 Å", "C10": "3 H at 1.09 Å and 1 C at 1.52 Å", "C11 and C13": "2 H at 1.09 to 1.10 Å (106 to 107° apart) and 2 C at 1.51 to 1.52 Å (C–C–C 109 to 113°)", "C12": "2 H at 1.10 Å (108° apart), 1 O at 1.43 Å and 1 C at 1.51 Å (O–C–C 110°)", "H1, H2, H3, H4, H5, H6, H7, H8, H9, H10, H11, H12, H13, H14, H15, H16 and H17": "1 C at 1.08 to 1.10 Å", "O1": "2 C at 1.36 and 1.43 Å (118° apart)", "O2": "1 C at 1.25 Å", "N": "3 C (1 at 1.39, 1 at 1.45 and 1 at 1.46 Å)"}, "lowest_mixture_of_other_formulas": [{"formula": "CH4", "space_group": "I-43m", "share_of_atoms": 0.379, "formation_energy_eV_per_atom": -0.258, "structure_is_from": "the Materials Project"}, {"formula": "C", "share_of_atoms": 0.318}, {"formula": "NH3·H2O", "space_group": "Pbca", "share_of_atoms": 0.212, "formation_energy_eV_per_atom": -0.675}, {"formula": "H2O", "space_group": "R-3", "share_of_atoms": 0.091, "formation_energy_eV_per_atom": -1.067, "structure_is_from": "the Materials Project"}], "energy_above_that_mixture_meV_per_atom": 191}, "measured": ["Measured at 123 K: a = 6.819 Å, b = 9.204 Å, c = 10.178 Å, α = 108.65°, β = 106.23° and γ = 92.71° (Kubo et al., X-ray Structure Analysis Online, 2016; COD 1551604). The relaxed volume is 6.0% smaller. In the measured cell, the relaxed fractional coordinates put every atom but H within 0.08 Å of its measured place, and every H within 0.24 Å. A measured place of H is often rough, above all where it was found with X-rays, which hardly see H and put it too near the atom that it is bonded to."], "notes_on_the_results": {"notes": ["DFT reaches this structure both by itself and after a learned potential has taken the relaxation's first steps. No distortion of lower symmetry was looked for, except any that an order of spins or orbitals brings, so the crystal may be unstable against one.", "Its volume ends 6% smaller than in the measured structure from which it began. The calculation leaves out thermal and zero-point expansion.", "The strongest bonds, judged by their lengths, form separate C₂₆H₃₄O₄N₂ groups, and the shortest contact between those is H–H at 2.01 Å. Between atoms other than H it is C–C at 3.25 Å.", "No moments survive from a start with parallel spins.", "The band gap is indirect, from Γ to the zone-boundary point k = (0, 0.5, 0). The least direct gap lies at Γ. Here k is in the reciprocal axes of the conventional cell."]}, "run_times": {"relaxation_and_ground_state": ["The learned potential PET-MAD, first guess at the structure, which DFT may not use (66 atoms): 53 s on 4 vCPUs (AMD EPYC).", "r²SCAN+rVV10 single point, 2 runs (66 atoms, 16 k-points, spin-polarised): 13 to 15 s each on 16 vCPUs (AMD EPYC).", "r²SCAN+rVV10 relaxation, 5 runs (66 atoms): from 15 s (24 k-points, 2 steps) to 26 s (80 k-points, 2 steps) on 16 vCPUs, summing to 1.7 min.", "r²SCAN+rVV10 single point with band energies, 2 runs (66 atoms, 24 k-points): 12 s (bands at 14 k-points) and 22 s (bands at 76 k-points) on 16 vCPUs (AMD EPYC).", "Together these used 48 vCPU-minutes."]}}